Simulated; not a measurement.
{"formula": "Pt2TlSn", "space_group": "Pmmn", "property": "electric field gradients and quadrupole couplings", "method": {"name": "r²SCAN", "program": "dft", "known_error": "These runs use's own PAW data, which differ from the ground state's."}, "notes": ["The gradients are for atoms at rest. Vzz is the tensor's principal value of largest size.", "Spin–orbit coupling is left out, which can move the gradients at and beside Pt, Tl and Sn. In our tests it moved some heavy elements' by next to nothing, and Bi's in Bi₂Se₃ by over half.", "We haven't compared a gradient at Pt and Tl with measurement, so the known error doesn't cover it."], "caution": "Some of these results are doubtful; see the notes after them.", "structure": {"origin_choice": 2, "cell": {"a": 4.135, "b": 5.53, "c": 7.355}, "sites": [["Pt", "4e", 0.25, 0.0007, 0.2319], ["Tl", "2a", 0.25, 0.25, 0.5755], ["Sn", "2b", 0.25, 0.75, 0.9174]], "relaxed_in": "r²SCAN", "starting_structure": "a calculated one from the Alexandria database"}, "values": {"sites": {"Pt": {"Vzz_1e21_V_per_m2": -29.6, "asymmetry": 0.07, "Vzz_axis": "along b (towards a neighbouring Pt)"}, "Tl": {"Vzz_1e21_V_per_m2": 21.4, "asymmetry": 0.39}, "Sn": {"Vzz_1e21_V_per_m2": 8.53, "asymmetry": 0.19}}}, "ground_state": {"method": "r²SCAN", "program": "dft", "energy_above_hull_meV_per_atom": 0, "magnetic_order": "none"}, "notes_on_the_results": {"notes": ["Among the atoms of Pt, Vzz lies along 2 different directions.", "By Löwdin's projections in the DFT code, Pt's d orbitals hold 9.07 electrons, and dxy + dx²−y² − (dxz + dyz)/2 − dz² is +0.10, with z along the axis of Vzz. These counts move charge from anions to cations, so they compare only between sites with like neighbours, and to about 0.03 electron. A positive imbalance makes Vzz more positive, but uneven p orbitals, which aren't counted, often outweigh it.", "The gradient at Pt is what is left of large parts that cancel.", "At Tl and Sn, a coarser mesh of k-points may change the gradient by up to a quarter, or by 0.04 × 10²¹ V/m² where it is small."]}, "run_times": {"this_property": ["r²SCAN single point with electric field gradients (8 atoms, 2,240 k-points): 2.6 min on 4 vCPUs (Intel Xeon).", "r²SCAN single point with electric field gradients on a coarser k-mesh as a check (8 atoms, 1,056 k-points): 78 s on 4 vCPUs (Intel Xeon).", "r²SCAN single point (8 atoms, 540 k-points): 46 s on 4 vCPUs (Intel Xeon).", "Together these used 19 vCPU-minutes."]}}